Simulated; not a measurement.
{"formula": "InGa7O12", "space_group": "P-1", "property": "point defect", "of": {"defect": "interstitial O"}, "method": {"name": "r²SCAN supercell at one k-point, searched from several starting structures in PBEsol, corrected for its size, and set against HSE06's band edges", "program": "VASP 6.6.1, with our DFT code for the band edges and the permittivity, and pydefect 0.10.1 for the correction", "known_error": "This sort of defect wasn't checked systematically, but donors' levels deeper than 0.1 eV were 0.4 eV from measured ones on average, and anion vacancies' 0.6 eV; formation energies were 0.5 eV off for Schottky and Frenkel pairs, nearly all in halides, and a like calculation of neutral oxygen vacancies was 0.8 eV off."}, "notes": ["Charges from +2 to −2 were calculated, in a supercell of 120 atoms whose images lie 9.9 Å apart. There, at one mean-value k-point, away from Γ, VASP relaxed 16 defect structures with PBEsol, and then, with r²SCAN, the best at each charge that the defect held. A relaxation stops, often at its first step in the second functional, once it is predicted to gain under 4 meV more in the first or 8 meV in the second, and that gain is counted. One that runs out of steps may have up to 50 meV left. The size correction (after Kumagai and Oba) uses a static permittivity of 9.9 to 12.3 by axis.", "Each charge's spin was chosen in PBEsol, at a k-point that splits degenerate levels, so a higher one may be the true one. Only its likeliest places were calculated, so a lower one may have been missed. Only the nearest neighbours are listed, so longer bonds may be left out.", "The remaining notes are on the crystal's structure and ground state.", "The gap in r²SCAN is typically 20 to 30% too narrow, by our tests."], "caution": "Some of these results are doubtful; see the notes after them.", "structure": {"cell": {"a": 7.648, "b": 7.747, "c": 8.508, "alpha": 72.23, "beta": 75.52, "gamma": 67.08}, "sites": [["In", "2i", 0.0227, 0.2895, 0.2882], ["Ga", "2i", 0.0923, 0.0959, 0.7071], ["Ga", "2i", 0.1645, 0.6662, 0.0469], ["Ga", "2i", 0.2274, 0.4593, 0.4589], ["Ga", "2i", 0.2801, 0.0402, 0.0355], ["Ga", "2i", 0.3498, 0.8414, 0.4509], ["Ga", "2i", 0.4175, 0.4071, 0.7948], ["Ga", "2i", 0.4774, 0.2107, 0.2099], ["O", "2i", 0.0352, 0.3173, 0.536], ["O", "2i", 0.0561, 0.2724, 0.0384], ["O", "2i", 0.1259, 0.8711, 0.1334], ["O", "2i", 0.1369, 0.8988, 0.6093], ["O", "2i", 0.2163, 0.4606, 0.6877], ["O", "2i", 0.2259, 0.4456, 0.2201], ["O", "2i", 0.3023, 0.0197, 0.8104], ["O", "2i", 0.3021, 0.0537, 0.2687], ["O", "2i", 0.3708, 0.6182, 0.8786], ["O", "2i", 0.3724, 0.6361, 0.3702], ["O", "2i", 0.4452, 0.2248, 0.4411], ["O", "2i", 0.4649, 0.1912, 0.973]], "relaxed_in": "r²SCAN", "starting_structure": "an ordered model of a disordered alloy, made by putting other elements into a structure from the Materials Project or the Crystallography Open Database and relaxing it with the learned potential PET-OMat"}, "values": {"stable_charges": null, "transition_levels": null, "formation_energy_with_fermi_level_at_valence_band_top_eV": null, "formation_energy_with_fermi_level_in_mid_gap_eV": null}, "ground_state": {"method": "r²SCAN", "program": "our DFT code", "energy_above_hull_meV_per_atom": 7, "magnetic_order": "none"}, "notes_on_the_results": {"notes": ["The band edges are HSE06's, by our DFT code, 3.9 eV apart. Aligned by the mean electrostatic potential, HSE06's valence-band top lies 0.85 eV below r²SCAN's, and its conduction-band bottom 0.31 eV above r²SCAN's, whose gap is 2.78 eV with the supercell's settings. Unless it is said below, a deep level stays put while those edges move, so its depth changes by that edge's shift.", "The defect's levels aren't settled, since at a charge of −2 a run didn't finish or didn't settle.", "The study goes on without counting those runs of the defect, so none of the numbers below is settled. As the Fermi level rises through the gap, the defect's charge goes from +2 to +1, then 0, then −2. (+2/+1) lies 0.39 eV above the valence-band top and 3.55 eV below the conduction-band bottom. (+1/0) lies 1.32 eV above the valence-band top and 2.61 eV below the conduction-band bottom. (0/−2) lies 3.28 eV above the valence-band top and 0.65 eV below the conduction-band bottom. It takes more than one electron at once (negative U), and there the charge −1 lies 0.31 eV higher with its hole self-trapped (and its self-interaction taken out).", "At a charge of −2, it has 2 Ga at 1.88 Å and 1 In at 2.05 Å, and one O atom has moved 0.8 Å away from it. At a charge of 0, it has 1 O at 1.59 Å. At a charge of +1, with one unpaired electron and 53% of the atoms' spin on one O, it has 1 O at 1.39 Å. At a charge of +2, it has 1 O at 1.36 Å.", "Formation energy, not settled: 3.16 eV with the Fermi level in mid-gap (1.45 eV at the valence-band top and 1.86 eV at the conduction-band bottom), under the conditions of growth that favour the defect most, with a chemical potential, counted from the element at 0 K, of −1.10 eV for O, in equilibrium with O₂ gas at 1000 K and 1 bar. Under the conditions that favour it least, it costs 1.99 eV more. These energies put the crystal 7 meV per atom above its competing phases of other formulas, which is within the functional's error, so it is taken as level with them, which narrows the chemical potentials' range or fixes them.", "At a charge of +1 the defect can capture an electron from the conduction-band bottom, which frees 2.61 eV. Its luminescence isn't settled, since its levels aren't, so these numbers are only for information. The atoms then move, by 4.2 amu^½ Å in mass-weighted distance, and give 1.74 eV to phonons, so the emission peaks at 0.87 eV. Of that relaxation, 0.31 eV is the correction for the cell's size, mostly for the ions' polarisation beyond it. The motion and its forces are only those within the cell. By the forces that set off that motion, the phonons' mean energy is 57 meV, and so the Huang–Rhys factor is 31. That makes the band 0.74 eV wide at half its height in the cold, and 0.83 eV at 300 K. The two states' parabolas cross 0.11 eV up, which is the classical barrier to capture without light. Any error in HSE06's gap passes into these energies.", "At a charge of −2 at least one starting structure didn't settle, or rearranged the whole cell, and is left out."]}, "run_times": {"this_property": ["Our DFT code, r²SCAN single point (40 atoms, 3×3×3 k-mesh): 18 s on 4 vCPUs (Intel Xeon 6975P-C).", "Our DFT code, HSE06 single point (40 atoms, 3×3×3 k-mesh): 2.3 min on 32 vCPUs (AMD EPYC).", "Our DFT code, r²SCAN single point with band energies (40 atoms, 48 k-points, bands at 4 k-points): 41 s on 4 vCPUs (Intel Xeon 6975P-C).", "Our DFT code, r²SCAN DFPT Γ-point phonons, permittivity and Born charges with their ground state (40 atoms, 48 k-points, further k-points of its own for the field's response): 7.9 min on 16 vCPUs (AMD EPYC).", "pydefect, finite-size charge corrections, 24 runs: 2 to 9 s each on 4 vCPUs, summing to 68 s.", "Its runs, timed or not, include those on the perfect crystal, and any on an element, but not those behind its hull of competing phases."]}}